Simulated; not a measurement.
{"formula": "Pb2TcBr8", "space_group": "C2/m", "property": "relaxed structure and formation energy", "method": {"name": "r²SCAN+rVV10", "program": "dft", "known_error": "On layered crystals in our tests, it missed measured formation enthalpies by 0.08 eV per atom and volumes by 1.9% on average. Its competing phases and elements may have used any of our builds. Put on one zero, their energies agreed within 0.13 meV per atom in nine of ten, but about one magnetic run in fifty ended in another state."}, "notes": ["A learned potential took the relaxation's first steps, and DFT finished it. No distortion of lower symmetry was looked for, except any that an order of spins or orbitals brings, so the crystal may be unstable against one.", "The values with spin–orbit coupling rest on a further run, with no atom moved and the spins started along c. All the others leave it out. In our tests on four compounds of Pb, formation energies lay 0.12 eV per atom below measured enthalpies on average without the coupling, and 0.03 below with it.", "The hull is built from a list of measured and predicted phases of these elements, in the same method. Most of those were relaxed by a learned potential and then loosely by DFT, which in a few left the potential's cell as it was.", "In our tests the cohesive energies of 22 transition metals missed by 0.4 eV per atom on average, and a compound carries its elements' errors in proportion.", "Without spin–orbit coupling, which lowers free atoms of Tl, Pb, Bi and Po, the cohesive energy is too high.", "The density takes Tc's mass number as 98.", "A label such as Br1 counts that element's sites, in the structure's order.", "The formation energy is relative to fcc Pb, hcp Tc and solid Br₂.", "Our list of phases has no other structure of this formula, so none was compared.", "Technetium has no stable isotope, so this crystal is radioactive.", "Its gap is called direct or indirect in the zone of the magnetic cell, which is twice as large as the crystal's primitive cell and folds its bands.", "Without a U, the gap in r²SCAN+rVV10 of a compound with moments on an open d shell can be several times too narrow.", "r²SCAN+rVV10 can choose the wrong magnetic order, or give one to a crystal that really has none."], "values": {"formation_energy_eV_per_atom": -0.802, "energy_above_hull_meV_per_atom": 31, "cohesive_energy_eV_per_atom": 3.05, "band_gap_eV": 1.53, "gap_is_direct": false, "least_direct_gap_eV": 1.59, "density_g_per_cm3": 5.23, "volume_Å3_per_atom": 33.24, "magnetic_order": "antiferromagnetic", "kind_of_order_is_decided_in_this_method": true, "net_moment_μB_per_formula_unit": 0.0, "formation_energy_with_spin_orbit_eV_per_atom": -0.753, "band_gap_with_spin_orbit_eV": 1.46, "dimensions_of_bonding": 2, "is_polar": false, "nearest_neighbours_Å": {"Tc–Br": 2.52, "Pb–Br": 2.86}, "neighbours": {"Pb": "6 Br (2 at 2.86, 2 at 3.02 and 2 at 3.21 Å) [PbBr₆ octahedron, uneven bonds, angles 71 to 104°]", "Tc": "6 Br (4 at 2.52 and 2 at 2.53 Å) [TcBr₆ octahedron]", "Br1": "1 Tc at 2.53 Å and 2 Pb at 3.21 Å", "Br2": "2 Pb at 2.86 Å (90° apart)", "Br3": "1 Tc at 2.52 Å and 1 Pb at 3.02 Å (Tc–Br–Pb 101°)"}, "shortest_distances_of_other_pairs_Å": {"Pb–Pb": 4.0}, "lowest_mixture_of_other_formulas": [{"formula": "PbBr2", "space_group": "Pnma", "share_of_atoms": 0.545, "formation_energy_eV_per_atom": -1.055, "structure_is_from": "the Materials Project"}, {"formula": "TcBr4", "space_group": "Pbca", "share_of_atoms": 0.455, "formation_energy_eV_per_atom": -0.566, "structure_is_from": "the Materials Project"}], "energy_above_that_mixture_meV_per_atom": 31}, "structure": {"cell": {"a": 11.995, "b": 8.057, "c": 7.568, "beta": 88.96}, "sites": [["Pb", "4h", 0, -0.248, 0.5], ["Tc", "2a", 0, 0, 0], ["Br", "4i", 0.1392, 0, 0.745], ["Br", "4i", 0.3491, 0, 0.3874], ["Br", "8j", 0.1149, 0.2237, 0.1424]], "relaxed_in": "r²SCAN+rVV10", "before_relaxation": {"source": "a calculated one from the Alexandria database", "space_group": "C2/m", "cell": {"a": 15.04, "b": 6.933, "c": 7.496, "beta": 91.09}, "sites": [["Pb", "4i", 0.136, 0, 0.5343], ["Tc", "2a", 0, 0, 0], ["Br", "4i", 0.1655, 0, 0.933], ["Br", "4i", 0.3129, 0, 0.4216], ["Br", "8j", 0.0278, 0.2494, 0.24]]}}, "notes_on_the_results": {"notes": ["Through its 6 Br, Pb shares edges with 2 Pb and 2 Tc. Through its 6 Br, Tc shares edges with 4 Pb.", "The strongest bonds, judged by their lengths, form layers, and the shortest contact between those is Br–Br at 3.66 Å."]}, "run_times": {"relaxation_and_ground_state": ["The learned potential PET-MAD, first guess at the structure, which DFT may not use (11 atoms): 19 s on 4 vCPUs (Intel Xeon).", "r²SCAN+rVV10 single point, 7 runs: from 11 s (11 atoms, 18 k-points, light settings) to 32 s (22 atoms, 9 k-points, spin-polarised, light settings) on 4 vCPUs (Intel Xeon), summing to 2.5 min.", "r²SCAN+rVV10 single point, 18 runs (spin-polarised, light settings): from 6 s (22 atoms, 12 k-points) to 25 s (22 atoms, 24 k-points) on 16 vCPUs, summing to 4.1 min.", "r²SCAN+rVV10 relaxation, 7 runs (spin-polarised): from 10 s (11 atoms, 36 k-points, 8 steps) to 3.9 min (22 atoms, 72 k-points, 12 steps) on 16 vCPUs (Intel Xeon), summing to 6.4 min.", "r²SCAN+rVV10 single point with band energies, 3 runs (22 atoms, spin-polarised): from 9 s (12 k-points, bands at 11 k-points) to 74 s (72 k-points, bands at 60 k-points) on 16 vCPUs, summing to 2.0 min.", "r²SCAN+rVV10+SOC single point with band energies (22 atoms, 12 k-points, bands at 11 k-points): 50 s on 16 vCPUs (Intel Xeon).", "Together these used 3.7 vCPU-hours."]}}